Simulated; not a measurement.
{"formula": "Bi4O5I2", "space_group": "P2_1", "property": "spin–orbit splittings at the band edges", "method": {"name": "r²SCAN with spin–orbit coupling", "program": "dft", "known_error": "In our tests on 11 semiconductors with no atom heavier than tellurium, r²SCAN's split-off energies were typically 5% under the measured ones (in Carrier and Wei, arXiv:cond-mat/0403409), while its gaps are usually too narrow, and its spin splittings have had only one test against measurement (Sakano et al., arXiv:1205.3005)."}, "notes": ["The bands, and so the gap, were made self-consistent with spin–orbit coupling, with no atom moved.", "The ground state's gap with the coupling is from another run, whose band edges were sought in another way.", "Coordinates of k are in the reciprocal axes of the conventional cell.", "The remaining notes are on the crystal's structure and ground state.", "With spin–orbit coupling a gap in r²SCAN is usually too narrow, so it needn't be nearer the real one than the gap without."], "caution": "The crystal's structure or ground state is in some doubt; see the notes after the results.", "structure": {"cell": {"a": 11.437, "b": 5.74, "c": 15.093, "beta": 100.44}, "sites": [["Bi", "2a", 0.0745, 0, 0.2132], ["Bi", "2a", 0.0891, 0.0294, 0.957], ["Bi", "2a", 0.1213, 0.9126, 0.7031], ["Bi", "2a", 0.233, 0.4294, 0.3617], ["Bi", "2a", 0.2293, 0.4679, 0.1126], ["Bi", "2a", 0.27, 0.4143, 0.8533], ["Bi", "2a", 0.4081, 0.9193, 0.296], ["Bi", "2a", 0.427, 0.917, 0.5398], ["O", "2a", 0.0556, 0.366, 0.2788], ["O", "2a", 0.0803, 0.7049, 0.0875], ["O", "2a", 0.0828, 0.2025, 0.0931], ["O", "2a", 0.1403, 0.1549, 0.8092], ["O", "2a", 0.1375, 0.655, 0.8043], ["O", "2a", 0.1809, 0.3802, 0.9638], ["O", "2a", 0.2566, 0.165, 0.2574], ["O", "2a", 0.2546, 0.6803, 0.2597], ["O", "2a", 0.4239, 0.1557, 0.4192], ["O", "2a", 0.4252, 0.6768, 0.4197], ["I", "2a", 0.1015, 0.8878, 0.4383], ["I", "2a", 0.2753, 0.41, 0.615], ["I", "2a", 0.3775, 0.8998, 0.0437], ["I", "2a", 0.445, 0.9119, 0.7776]], "relaxed_in": "r²SCAN", "starting_structure": "a measured one from the Crystallography Open Database"}, "values": {"r²SCAN_gap_without_the_coupling_eV": 2.74, "r²SCAN_gap_with_the_coupling_eV": 2.11, "valence_top_at": "near k = (0.04, 0.45, −0.12)", "conduction_bottom_at": "near k = (0.25, 0, −0.04)", "valence_spin_splitting_meV": 15, "conduction_spin_splitting_meV": 62, "conduction_spin_splitting_coefficient_α_eV_Å": 0.57}, "measured": ["Measured: optical gap 2.18 eV (monoclinic, previously reported value)."], "ground_state": {"method": "r²SCAN", "program": "dft", "energy_above_hull_meV_per_atom": 0, "magnetic_order": "none"}, "notes_on_the_results": {"notes": ["Without the coupling, neither edge is a threefold level that lies clear of the other bands, so no split-off energy is given.", "Spins at the valence edge: the band's two branches lie 15 meV apart. The edge lies 0.078 Å⁻¹ from the zone-boundary point k = (0, 0.5, 0), where time reversal makes them meet, and 9.9 meV higher than the band there. The mean of the two branches is higher at the edge too, and without the coupling the edge already lies 0.06 Å⁻¹ from that point. So it has been moved by something besides the splitting, and no linear coefficient describes it. Close to that point the band's branches part by 2αk, with α of 0.33 eV Å along [0 1 0] and next to nothing across it, which doesn't count as the edge's.", "Spins at the conduction edge: the band's two branches lie 62 meV apart. The edge lies 0.138 Å⁻¹ from Γ, where time reversal makes them meet, and 48 meV lower than the band there. Near Γ they part by 2αk, with a linear coefficient α of 0.57 eV Å along [2 0 1], 0.20 roughly along [2 0 −3], and 0.13 at right angles to both. The spins mix Rashba's pattern with a radial one. Their component along any one axis makes up at most 52% of their squared length, with each direction of k weighted by its splitting squared. Rashba's pattern makes up 66% of the spins' squared length, with the same weights.", "The remaining notes are on the crystal's structure and ground state.", "The ground state's band edges weren't searched for again with spin–orbit coupling, so its gap with that may be too wide.", "Without spin–orbit coupling, a wide gap in r²SCAN of an oxide of Bi is typically within about 10% of the measured edge of absorption."]}, "run_times": {"this_property": ["r²SCAN+SOC single point with band energies (44 atoms, 12 k-points, with a search for the band edges over many further k-points): 10 min on 16 vCPUs (Intel Xeon)."]}}